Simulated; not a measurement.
{"formula": "Ba3Sc2O6", "space_group": "I4/mmm", "property": "Seebeck coefficient against doping and temperature", "of": {"carriers": "electrons"}, "method": {"name": "Boltzmann equation at a constant relaxation time, on r²SCAN's bands with spin–orbit coupling", "program": "The DFT code and BoltzTraP2 26.3.1", "known_error": "In our only tests with gaps over 1 eV in r²SCAN, on three oxides and TiCoSb, whose gaps reach 2.2 eV, it fell short of all 14 measured coefficients, typically by a third. Our checks add no k-points between the lines that a note describes, so a value can occasionally be off by several times what they show, above all where many bands cross near an edge, as in a supercell."}, "notes": ["Each mass is that of one parabolic band with as many electrons and the same conductivity or Seebeck coefficient.", "While one sign of carrier conducts, the coefficient depends on how the relaxation time changes with energy, and not on its length. The second set of values has scattering in proportion to the density of states, which in doped crystals missed measurements by more, nearly always falling short, and sometimes had the wrong sign.", "The highest power factor is sought among the dopings of 10¹⁷ to 10²¹ per cm³ that give the coefficient the carriers' own sign, and leave the Fermi level within 0.5 eV of the gap.", "Doping only moves the Fermi level in the static crystal's bands, which is crude at 10²¹ per cm³. Phonon drag and polarons are left out, and whether the crystal can be so doped or so heated isn't calculated.", "The remaining notes are on the crystal's structure and ground state.", "The gap in r²SCAN is typically 20 to 30% too narrow, by our tests."], "caution": "Some of these results are doubtful; see the notes after them.", "structure": {"cell": {"a": 4.149, "c": 21.417}, "sites": [["Ba", "2a", 0, 0, 0], ["Ba", "4e", 0, 0, 0.1817], ["Sc", "4e", 0, 0, 0.3971], ["O", "4e", 0, 0, 0.3058], ["O", "8g", 0, 0.5, 0.0856]], "relaxed_in": "r²SCAN", "starting_structure": "a calculated one, made by putting other elements into a structure from the Materials Project or the Crystallography Open Database and relaxing it with the learned potential PET-OMat"}, "values": {"net_doping_per_cm3": [1e+18, 1e+19, 1e+20, 1e+21], "seebeck_coefficient_microvolt_per_K": {"300 K": [-543, -344, -148, -21], "600 K": [-602, -404, -206, -42], "900 K": [-637, -439, -241, -61]}, "seebeck_coefficient_with_scattering_by_density_of_states_microvolt_per_K": {"300 K": [-542, -343, -147, -19], "600 K": [-600, -402, -204, -38], "900 K": [-634, -436, -237, -55]}, "seebeck_coefficient_by_axis_microvolt_per_K": {"a": {"300 K": [-543, -344, -148, -21], "600 K": [-602, -404, -206, -42], "900 K": [-637, -439, -241, -61]}, "c": {"300 K": [null, null, -199, -25], "600 K": [-658, -459, -256, -47], "900 K": [-683, -484, -282, -67]}}, "conductivity_over_relaxation_time_1e18_per_ohm_m_s": {"300 K": [0.025, 0.25, 2.5, 24], "600 K": [0.025, 0.25, 2.5, 23], "900 K": [0.025, 0.25, 2.5, 23]}, "conductivity_over_relaxation_time_by_axis_1e18_per_ohm_m_s": {"a": {"300 K": [0.038, 0.38, 3.8, 35], "600 K": [0.038, 0.38, 3.7, 35], "900 K": [0.037, 0.37, 3.7, 35]}, "c": {"300 K": [null, null, 0.00026, 0.0064], "600 K": [3.3e-06, 3.3e-05, 0.00037, 0.0063], "900 K": [4.1e-06, 4.1e-05, 0.00044, 0.0061]}}, "fermi_level_above_the_conduction_band_bottom_eV": {"300 K": [-0.11, -0.05, 0.03, 0.34], "600 K": [-0.26, -0.14, 0.0, 0.33], "900 K": [-0.42, -0.24, -0.05, 0.33]}, "conductivity_mass_in_electron_masses": {"300 K": [1.1, 1.1, 1.1, 1.2], "600 K": [1.1, 1.1, 1.1, 1.2], "900 K": [1.1, 1.1, 1.1, 1.2]}, "seebeck_mass_in_electron_masses": {"300 K": [1.5, 1.4, 1.3, 0.69], "600 K": [1.2, 1.2, 1.1, 0.7], "900 K": [1.0, 1.0, 0.97, 0.69]}, "highest_power_factor_over_relaxation_time_1e10_W_per_m_K2_s": {"300 K": 5.6, "600 K": 11, "900 K": 16}, "doping_at_that_power_factor_per_cm3": {"300 K": 8e+19, "600 K": 2e+20, "900 K": 2e+20}, "seebeck_coefficient_at_that_power_factor_microvolt_per_K": {"300 K": -167, "600 K": -168, "900 K": -169}, "gap_of_these_bands_eV": 2.41}, "ground_state": {"method": "r²SCAN", "program": "dft", "energy_above_hull_meV_per_atom": 0, "magnetic_order": "none"}, "notes_on_the_results": {"notes": ["The bands have a gap of 2.41 eV, against a gap of 2.41 eV without spin–orbit coupling.", "Within 0.3 eV of their bottom, the conduction bands have minima at the zone-boundary point k = (0.5, 0.5, 0.5) (one valley). Here k is in the reciprocal axes of the conventional cell. Valleys with a barrier of under 15 meV between them count as one. Where two bands cross, the interpolation can make the crossing look like a valley.", "The sums count the calculated bands' states within 1.2 eV of the band edges, with BoltzTraP2's limit on the Fermi function's argument (fd._FD_XMAX) set to 60. For the second set, our script finds the mean squared velocity at each energy in bins of 0.005 meV, on up to eight randomly shifted k-meshes.", "BoltzTraP2 interpolated the bands from 202 k-points that symmetry leaves distinct, and misses further points near the edges by about 1 meV. The crystal's lattice planes lie up to 10.7 Å apart, so each k-point near a band edge was put on a line of 12 across the zone, at right angles to those planes. As a check, the sums were repeated with lines of half as many, and with a Fourier series that is smoother from one line to the next, each time with other random shifts. That changes the given tables of Seebeck coefficients and conductivities by 3% or less, with a coefficient's size taken as at least 86 μV/K and at most 500. Any that it changes by over 5%, or doesn't give, is null, as is an axis's coefficient wherever its conductivity is. So is any mass or power factor that rests on one, or itself changes by over 10%, or whose best doping isn't settled.", "The values without an axis are for grains of all orientations side by side. It can conduct under 5% as well along c as it does at best, so the coefficient there is of little use."]}, "run_times": {"this_property": ["r²SCAN+SOC single point with band energies, 2 runs (11 atoms, 64 k-points): 11 s (bands at 30 k-points) and 20 s (bands at 74 k-points) on 16 vCPUs (AMD EPYC).", "r²SCAN+SOC single point with band energies (11 atoms, 64 k-points, bands at 128 k-points): 2.8 min on 4 vCPUs (Intel Xeon).", "BoltzTraP2, band interpolation and Boltzmann transport, 3 runs (11 atoms, 7 bands): from 10 s (202 irreducible k-points) to 14 s (108 irreducible k-points) on 4 vCPUs (AMD EPYC), summing to 36 s.", "BoltzTraP2, band interpolation and search for valleys (11 atoms, 7 bands, 80 irreducible k-points): 3 s on 4 vCPUs (AMD EPYC).", "Together these used 22 vCPU-minutes."]}}